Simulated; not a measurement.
{"formula": "FrKBr2", "space_group": "R-3m", "property": "refractive index and optical absorption", "method": {"name": "r²SCAN+rVV10 by independent particles, moved to HSE06's gap, without excitons, local fields, phonons or spin–orbit coupling", "program": "dft", "known_error": "In our tests on 54 crystals with direct gaps over 1.2 eV, it missed the refractive index measured below the gap by 3% on average, while Abbe numbers were about a quarter too high, and absorption near the edge was often only half the measured."}, "notes": ["The onsets rest on HSE06's gap, which is too narrow in such halides, and leave out excitons, which lower a real edge and so take back part of that error. In our tests on five, that gap lay from 1.5 eV under the measured edge of absorption to 0.3 above it.", "The remaining notes are on the crystal's structure and ground state.", "Nearly all the compounds of Fr from which the hull is built are copies of like elements' compounds, so a missing competing phase is likelier than usual.", "The gap of a halide in r²SCAN+rVV10 is typically 25 to 35% too narrow, by our tests.", "With spin–orbit coupling a gap in r²SCAN+rVV10 is usually too narrow, so it needn't be nearer the real one than the gap without."], "caution": "Some of these results are doubtful; see the notes after them.", "structure": {"cell": {"a": 4.845, "c": 24.674}, "sites": [["Fr", "3a", 0, 0, 0], ["K", "3b", 0, 0, 0.5], ["Br", "6c", 0, 0, 0.2386]], "relaxed_in": "r²SCAN+rVV10", "starting_structure": "a guess, made by putting other elements into another crystal's structure, with its cell estimated from like compounds, by learned potentials and a fit to DFT's volumes"}, "values": {"refractive_index_at_long_wavelengths": 1.65, "electronic_permittivity": 2.71, "refractive_index_at_589_nm": 1.67, "refractive_index_at_589_nm_by_polarisation": {"across c": 1.67, "along c": 1.68}, "birefringence_at_long_wavelengths": 0.008, "birefringence_at_589_nm": 0.009, "abbe_number": 37, "onset_of_direct_absorption_at_1_per_μm_eV": 5.21, "onset_above_band_gap_eV": 0.05, "onset_of_direct_absorption_at_10_per_μm_eV": 6.1, "direct_absorption_at_589_nm_per_μm": 0, "efficiency_of_an_ideal_solar_cell_0.5_μm_thick_by_direct_absorption_percent": 0.0}, "ground_state": {"method": "r²SCAN+rVV10", "program": "dft", "energy_above_hull_meV_per_atom": 40, "magnetic_order": "none"}, "notes_on_the_results": {"notes": ["Every transition is moved up by 0.66 eV, which makes the least direct gap 5.16 eV, as in HSE06. That is also its band gap.", "The transition across r²SCAN+rVV10's least direct gap, at Γ, is allowed: its Kane energy 2|p|²/m is 2.56 eV, as a mean over polarisations (0.00 across c and 7.7 along c). Another strong transition lies only 0.05 eV higher, and isn't counted.", "The polarisations' onsets lie close together: their spread, from where one reaches 1 per μm to where all do, is 0.06 eV.", "Up to 12 eV, the mean ε₂, smoothed by 0.1 eV, has peaks of 1.5 at 6.6 eV, 3.4 at 8.3 eV, 4.5 at 10.0 eV and 2.7 at 11.8 eV.", "Spin–orbit coupling, which is left out, narrows the least direct gap by 0.20 eV, and may move the onsets by as much."]}, "run_times": {"this_property": ["HSE06 single point with band energies (4 atoms, 32 k-points, bands at 1 k-point): 9 s on 16 vCPUs (Intel Xeon).", "r²SCAN+rVV10 single point with independent-particle optics, 2 runs (4 atoms, 108 k-points): 16 s (1 k-point for the optics, 14 empty bands) and 69 s (29 empty bands, k·p interpolation between the k-points) on 4 vCPUs (Intel Xeon).", "Together these used 8.1 vCPU-minutes."]}}